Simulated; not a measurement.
{"formula": "Y2Co2SiC", "space_group": "Immm", "property": "plasma frequency and Fermi velocity", "method": {"name": "r²SCAN", "program": "The DFT code and BoltzTraP2 26.3.1", "known_error": "In our tests on 28 metals, its plasma frequencies missed the measured ones by 13% in the median and were mostly too high, most of all in the magnets Fe and FeSn, at 1.7 and 2.6 times the measured."}, "notes": ["BoltzTraP2 interpolated the bands from 826 irreducible k-points. The sums over the Fermi surface are at 300 K, without spin–orbit coupling. The plasma frequency is Drude's, unscreened. All electrons are taken to have one mean free path λ, which isn't calculated. Correlations that make electrons heavier are left out.", "These are the figures of the magnetic order that is given, and can change much with that order.", "The remaining notes are on the crystal's structure and ground state.", "r²SCAN can give a metal moments that are too large, or that the real one lacks, and can choose the wrong order."], "caution": "Some of these results are doubtful; see the notes after them.", "values": {"plasma_frequency_eV": 1.46, "rms_fermi_velocity_1e5_m_per_s": 2.8, "resistivity_times_mean_free_path_1e-16_ohm_m2": 70.7, "lowest_plasma_frequency_eV": 1.06, "highest_plasma_frequency_eV": 1.95, "resistivity_times_mean_free_path_along_best_axis_1e-16_ohm_m2": 48.8, "resistivity_times_mean_free_path_along_worst_axis_1e-16_ohm_m2": 106}, "structure": {"cell": {"a": 3.781, "b": 6.089, "c": 8.601}, "sites": [["Y", "4i", 0, 0, 0.3074], ["Co", "4g", 0, 0.2085, 0], ["Si", "2b", 0, 0.5, 0.5], ["C", "2d", 0.5, 0, 0.5]], "relaxed_in": "r²SCAN", "starting_structure": "a calculated one, made by putting other elements into a structure from the Materials Project or the Crystallography Open Database and relaxing it with the learned potential PET-OMat"}, "ground_state": {"method": "r²SCAN", "program": "dft", "energy_above_hull_meV_per_atom": 0, "magnetic_order": "antiferromagnetic"}, "notes_on_the_results": {"notes": ["The plasma frequency is 1.95 eV along a, 1.20 along b and 1.06 along c, with a root mean square of 1.46. On their own k-mesh, these sums have 0.17 states per eV and atom at the Fermi level.", "The resistivity times λ is 48.8 × 10⁻¹⁶ Ω m² along a, 80.1 along b and 106 along c, with a harmonic mean of 70.7.", "In this method it has few carriers, whose number rests on a slight overlap of the bands, so these figures are only rough."]}, "run_times": {"this_property": ["r²SCAN single point with band energies, 6 runs (12 atoms, 504 k-points, spin-polarised): from 43 s (bands at 320 k-points) to 60 s (bands at 413 k-points) on 16 vCPUs (AMD EPYC), summing to 5.0 min.", "BoltzTraP2, band interpolation and Boltzmann transport, 3 runs (12 atoms, 12 bands): from 5 s (113 irreducible k-points) to 7 s (826 irreducible k-points) on 4 vCPUs (Intel Xeon), summing to 18 s.", "Together these used 81 vCPU-minutes."]}}